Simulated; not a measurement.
{"formula": "Ba6Ag3Ge5", "space_group": "Cm", "property": "electric field gradients and quadrupole couplings", "method": {"name": "r²SCAN", "program": "dft", "known_error": "In our tests on 74 crystals, 83 quadrupole couplings of various elements lay typically 10% from the measured ones, and within 25% four times in five, though small ones can be far off."}, "notes": ["The gradients are for atoms at rest. Vzz is the tensor's principal value of largest size. A coupling is the size of eQVzz/h, for the isotope's tabulated quadrupole moment Q (Stone, IAEA, INDC(NDS)-0833, 2021). A site's number counts its element's sites in the structure's order."], "caution": "Some of these results are doubtful; see the notes after them.", "structure": {"cell": {"a": 11.871, "b": 4.97, "c": 15.715, "beta": 111.6}, "sites": [["Ba", "2a", 0, 0, 0], ["Ba", "2a", 0.0625, 0, 0.539], ["Ba", "2a", 0.1524, 0, 0.3055], ["Ba", "2a", 0.2069, 0, 0.8478], ["Ba", "2a", 0.3529, 0, 0.1534], ["Ba", "2a", 0.8554, 0, 0.6957], ["Ag", "2a", 0.3725, 0, 0.5277], ["Ag", "2a", 0.7258, 0, 0.4646], ["Ag", "2a", 0.8643, 0, 0.3126], ["Ge", "2a", 0.4658, 0, 0.3858], ["Ge", "2a", 0.5054, 0, 0.8489], ["Ge", "2a", 0.5582, 0, 0.7027], ["Ge", "2a", 0.6497, 0, 0.1463], ["Ge", "2a", 0.7012, 0, 0.9983]], "relaxed_in": "r²SCAN", "starting_structure": "a guess, made by putting other elements into another crystal's structure, and relaxing or resizing it with learned potentials"}, "values": {"sites": {"Ba1": {"Vzz_1e21_V_per_m2": 2.61, "asymmetry": 0.16, "Vzz_axis": "along a (towards a neighbouring Ge)", "isotope": "137Ba", "quadrupole_coupling_size_MHz": 14.9, "highest_NQR_line_MHz": 7.46}, "Ba2": {"Vzz_1e21_V_per_m2": 8.17, "asymmetry": 0.67, "Vzz_axis": "at 49° to its shortest bond (to Ag)", "isotope": "137Ba", "quadrupole_coupling_size_MHz": 46.6, "highest_NQR_line_MHz": 25.0}, "Ba3": {"Vzz_1e21_V_per_m2": 2.21, "asymmetry": 0.27, "Vzz_axis": "towards a neighbouring Ag", "isotope": "137Ba", "quadrupole_coupling_size_MHz": 12.6, "highest_NQR_line_MHz": 6.39}, "Ba4": {"Vzz_1e21_V_per_m2": 2.44, "asymmetry": 0.21, "Vzz_axis": "along a (towards a neighbouring Ge)", "isotope": "137Ba", "quadrupole_coupling_size_MHz": 13.9, "highest_NQR_line_MHz": 7.01}, "Ba5": {"Vzz_1e21_V_per_m2": -4.82, "asymmetry": 0.07, "Vzz_axis": "towards a neighbouring Ge", "isotope": "137Ba", "quadrupole_coupling_size_MHz": 27.5, "highest_NQR_line_MHz": 13.8}, "Ba6": {"Vzz_1e21_V_per_m2": 0.51, "asymmetry": 0.82, "Vzz_axis": "at 39° to its shortest bond (to Ag)", "isotope": "137Ba", "quadrupole_coupling_size_MHz": 2.9, "highest_NQR_line_MHz": 1.6}, "Ag1": {"Vzz_1e21_V_per_m2": -8.06, "asymmetry": 0.06}, "Ag2": {"Vzz_1e21_V_per_m2": -11.9, "asymmetry": 0.62}, "Ag3": {"Vzz_1e21_V_per_m2": 15.7, "asymmetry": 0.26}, "Ge1": {"Vzz_1e21_V_per_m2": 7.43, "asymmetry": 0.84, "isotope": "73Ge", "quadrupole_coupling_size_MHz": 35.2, "highest_NQR_line_MHz": 5.51}, "Ge2": {"Vzz_1e21_V_per_m2": 8.21, "asymmetry": 0.85, "isotope": "73Ge", "quadrupole_coupling_size_MHz": 38.9, "highest_NQR_line_MHz": 6.09}, "Ge3": {"Vzz_1e21_V_per_m2": -9.6, "asymmetry": 0.81, "isotope": "73Ge", "quadrupole_coupling_size_MHz": 45.5, "highest_NQR_line_MHz": 7.16}, "Ge4": {"Vzz_1e21_V_per_m2": 9.66, "asymmetry": 0.62, "isotope": "73Ge", "quadrupole_coupling_size_MHz": 45.8, "highest_NQR_line_MHz": 7.38}, "Ge5": {"Vzz_1e21_V_per_m2": 9.01, "asymmetry": 0.89, "isotope": "73Ge", "quadrupole_coupling_size_MHz": 42.7, "highest_NQR_line_MHz": 6.63}}}, "ground_state": {"method": "r²SCAN", "program": "dft", "energy_above_hull_meV_per_atom": 27, "magnetic_order": "none"}, "notes_on_the_results": {"notes": ["At Ba6, a coarser mesh of k-points changes the gradient by 6%.", "At Ag1, Ag2, Ag3, Ge1, Ge2, Ge3, Ge4 and Ge5, a coarser mesh of k-points may change the gradient by up to a quarter, or by 0.04 × 10²¹ V/m² where it is small.", "Where the asymmetry is near 1, Vzz's sign and axis say little."]}, "run_times": {"this_property": ["r²SCAN single point with electric field gradients, 2 runs (14 atoms): 40 s (240 k-points) and 82 s (432 k-points) on 16 vCPUs (Intel Xeon)."]}}